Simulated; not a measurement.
{"formula": "MnP4", "space_group": "Cc", "property": "point defect", "of": {"defect": "interstitial H"}, "method": {"name": "HSE06 supercell at one k-point, with the atoms held where r²SCAN left them after a search in PBEsol, and corrected for its size", "program": "VASP 6.6.1, with our DFT code for the band gap and the permittivities, and pydefect 0.10.1 for the correction", "known_error": "Hydrogen's levels were 0.09 eV from measured ones on average in eight semiconductors."}, "notes": ["Charges from +1 to −1 were calculated, in a supercell of 80 atoms whose images lie 10.2 Å apart. There, at one mean-value k-point, away from Γ, VASP relaxed 14 defect structures with PBEsol, and then, with r²SCAN, the best at each charge that the defect held. A relaxation stops, often at its first step in the second functional, once it is predicted to gain under 4 meV more in the first or 8 meV in the second, and that gain is counted. One that runs out of steps may have up to 50 meV left. The size correction (after Kumagai and Oba) uses a static permittivity of 20 to 23 by axis."], "caution": "Some of these results are doubtful; see the notes after them.", "structure": {"cell": {"a": 5.096, "b": 10.503, "c": 10.859, "beta": 93.82}, "sites": [["Mn", "4a", 0, 0.1, 0], ["Mn", "4a", 0.2184, 0.2278, 0.2217], ["P", "4a", 0.0186, 0.1156, 0.7875], ["P", "4a", 0.0303, 0.4183, 0.7624], ["P", "4a", 0.1873, 0.4498, 0.9573], ["P", "4a", 0.1951, 0.2467, 0.4405], ["P", "4a", 0.2885, 0.0555, 0.5215], ["P", "4a", 0.3033, 0.2533, 0.021], ["P", "4a", 0.4135, 0.1199, 0.7113], ["P", "4a", 0.425, 0.4276, 0.6966]], "relaxed_in": "r²SCAN", "starting_structure": "a calculated one from the Materials Project"}, "values": {"host_band_gap_eV": 1.72, "stable_charges": null, "transition_levels": null}, "ground_state": {"method": "r²SCAN", "program": "our DFT code", "energy_above_hull_meV_per_atom": 0, "magnetic_order": "none"}, "notes_on_the_results": {"notes": ["VASP then ran HSE06 on four of the defect's structures and on the perfect cell, with the atoms held. Those are the states that were stable in r²SCAN or might become so, and the hybrid hasn't tested any other charge. The valence-band top is the perfect cell's highest level, moved by r²SCAN's step from its k-point to the true top, and the gap of 1.7 eV is HSE06's by our DFT code.", "The defect seems to be neutral at every Fermi level, with no level found in the gap. No positive state was found to be stable in the gap (though the crossing (+1/0) lies only 0.10 eV inside the valence band). No negative state was found to be stable in the gap.", "Counting from the valence-band top, the study from r²SCAN's energies, in the same gap, has (+1/0) at 1.08 eV; (0/−1) at 1.54 eV.", "At a charge of 0, with one unpaired electron, it has 1 Mn at 1.51 Å.", "At a charge of 0, HSE06 leaves a force of 1.1 eV/Å, net of any in the perfect cell, on an atom, so that state might gain up to some tenths of an eV by relaxing.", "At a charge of 0 the host's own atoms have taken moments in the hybrid, which the runs without spin lack. That can make it far too stable, so these levels and energies can't be trusted. In r²SCAN the lowest state at a charge of −1 came from the proton's own structure, and lies 0.31 eV below the best from the other starting structures. From +1 to that state the H stays bonded to Mn, and one Mn–Mn bond lengthens from 2.90 to 3.35 Å.", "In our runs such a defect very seldom keeps an odd electron at every Fermi level, so another stable charge and its level may well have been missed. Only its likeliest places were calculated, so a lower one may have been missed. Only the nearest neighbours are listed, so longer bonds may be left out.", "Another form of this crystal is 1 meV per atom lower, so this one may be unstable to a distortion that this supercell can't hold.", "The remaining notes are on the crystal's structure and ground state.", "At its size, the gap in r²SCAN is typically 20 to 40% too narrow, by our tests, and can be under half the real one."]}, "run_times": {"this_property": ["Our DFT code, r²SCAN single point (20 atoms, 40 k-points): 15 s on 4 vCPUs (Intel Xeon 6975P-C).", "Our DFT code, HSE06 single point with band energies (20 atoms, 75 k-points, bands at 4 k-points): 14 min on 16 vCPUs (Intel Xeon).", "Our DFT code, r²SCAN single point with band energies (20 atoms, 75 k-points, bands at 4 k-points): 18 s on 4 vCPUs (Intel Xeon 6975P-C).", "Our DFT code, r²SCAN DFPT Γ-point phonons, permittivity and Born charges with their ground state (20 atoms, 144 k-points, further k-points of its own for the field's response): 8 s on one H100 GPU.", "pydefect, finite-size charge corrections, 18 runs: 2 to 4 s each on 4 vCPUs (AMD EPYC), summing to 53 s.", "Its runs, timed or not, include those on the perfect crystal, and the semilocal search for the defect's structures."]}}